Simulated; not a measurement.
{"formula": "Ca3SbBO3", "space_group": "P6_3/mmc", "property": "point defect", "of": {"defect": "B vacancy"}, "method": {"name": "r²SCAN supercell at one k-point, searched from several starting structures in PBEsol, corrected for its size, and set against HSE06's band edges", "program": "VASP 6.6.1, with our DFT code for the band edges and the permittivity, and pydefect 0.10.1 for the correction"}, "notes": ["Charges from +1 to −3 were calculated, in a supercell of 64 atoms whose images lie 10.3 Å apart. There, at one mean-value k-point, away from Γ, VASP relaxed 20 defect structures with PBEsol, and then, with r²SCAN, the best at each charge that the defect held. A relaxation stops, often at its first step in the second functional, once it is predicted to gain under 4 meV more in the first or 8 meV in the second, and that gain is counted. One that runs out of steps may have up to 50 meV left. The size correction (after Kumagai and Oba) uses a static permittivity of 10.0 to 13.8 by axis.", "O₂ is taken as no richer than at 1000 K and 1 bar, and all else is at 0 K.", "The remaining notes are on the crystal's structure and ground state.", "The gap in r²SCAN is typically 20 to 30% too narrow, by our tests.", "With spin–orbit coupling a gap in r²SCAN is usually too narrow, so it needn't be nearer the real one than the gap without."], "caution": "Some of these results are doubtful; see the notes after them.", "values": {"host_band_gap_eV": 2.89, "stable_charges": [0, -1, -2, -3], "further_charges_may_be_stable": true, "transition_levels": [{"charges": "0/-1", "above_valence_band_eV": null, "below_conduction_band_eV": null}, {"charges": "-1/-2", "above_valence_band_eV": 0.54, "below_conduction_band_eV": 2.35}, {"charges": "-2/-3", "above_valence_band_eV": 1.0, "below_conduction_band_eV": 1.9}], "formation_energy_with_fermi_level_at_valence_band_top_eV": {"+1": 8.65, "0": null, "-1": 8.25, "-2": 8.79, "-3": 9.79}, "formation_energy_with_fermi_level_in_mid_gap_eV": 5.45, "growth_for_these_energies": {"favours_the_defect": "most", "chemical_potentials_from_elements_at_0_K_eV": {"B": -1.5}, "in_equilibrium_with": ["elemental Sb", "solid CaO from the Materials Project"]}, "opposite_growth": {"chemical_potentials_from_elements_at_0_K_eV": {"B": -0.17}, "in_equilibrium_with": ["elemental Sb", "solid CaB₆ from the Materials Project", "solid Ca₃(BO₃)₂ from the Materials Project"], "adds_to_formation_energy_eV": 1.33}, "unpaired_electrons": {"-1": null, "-2": 1, "-3": 0}, "capture_of_a_carrier": {"charge_before": -2, "captures": "electron", "zero_phonon_line_eV": 1.89, "relaxation_energy_eV": 0.73, "mean_phonon_energy_meV": 55, "huang_rhys_factor": 13.2, "classical_barrier_to_nonradiative_capture_eV": 0.46, "emission_peak_if_radiative_eV": 1.16, "emission_width_at_300_K_eV": 0.53}}, "structure": {"cell": {"a": 5.132, "c": 12.781}, "sites": [["Ca", "2b", 0, 0, 0.25], ["Ca", "4f", "1/3", "2/3", 0.6135], ["Sb", "2a", 0, 0, 0], ["B", "2c", "1/3", "2/3", 0.25], ["O", "6h", 0.4879, 0.9758, 0.25]], "relaxed_in": "r²SCAN", "starting_structure": "a calculated one, made by putting other elements into a structure from the Materials Project or the Crystallography Open Database and relaxing it with the learned potential PET-OMat"}, "ground_state": {"method": "r²SCAN", "program": "our DFT code", "energy_above_hull_meV_per_atom": 0, "magnetic_order": "none"}, "notes_on_the_results": {"notes": ["Aligned by the mean electrostatic potential, HSE06's valence-band top lies 0.21 eV below r²SCAN's, and its conduction-band bottom 0.16 eV above r²SCAN's, whose gap is 2.53 eV with the supercell's settings. These values leave out spin–orbit coupling, which narrows the ground state's gap by 0.16 eV. Unless it is said below, a deep level stays put while those edges move, so its depth changes by that edge's shift.", "The level (0/−1) isn't given: a further hole may well be held like the one before it, but this method can't show how deeply. It isn't known whether the defect can turn positive.", "At a charge of −3, its 3 nearest O (at first 1.37 Å away) move about 0.25 Å outwards. At a charge of −2, with one unpaired electron and 78% of the atoms' spin on two O, its 3 nearest O (at first 1.37 Å away) move about 0.15 Å outwards. At a charge of −1, with two unpaired electrons and 89% of the atoms' spin on three O, its 3 nearest O (at first 1.37 Å away) move about 0.1 Å outwards.", "At a charge of +1 it or the atoms near it can rearrange, but the best such structure that was found misses being stable by 0.51 eV where it comes nearest: one O atom nearby moves 1.2 Å, into the empty site, and then has 2 O at 1.45 Å.", "At a charge of −2 the defect can capture an electron from the conduction-band bottom, which frees 1.89 eV. The atoms then move, by 1.9 amu^½ Å in mass-weighted distance, and give 0.73 eV to phonons, so the emission peaks at 1.16 eV. Of that relaxation, 0.19 eV is the correction for the cell's size, mostly for the ions' polarisation beyond it. The motion and its forces are only those within the cell. By the forces that set off that motion, the phonons' mean energy is 55 meV, and so the Huang–Rhys factor is 13. That makes the band 0.47 eV wide at half its height in the cold, and 0.53 eV at 300 K. The two states' parabolas cross 0.46 eV up, which is the classical barrier to capture without light. Any error in HSE06's gap passes into these energies. Stiff modes rule the phonons' mean energy, so the Huang–Rhys factor is a lower bound. In our tests in GaN, this method's emission peaks were 0.15 to 0.9 eV too low.", "At a charge of −1 or above, the vacancy's holes can bond the anions around it in many ways. So further starting structures brought those anions together, or moved one towards the empty site. The most promising new structures, if any, were also relaxed in r²SCAN, and count where it finds them clearly lower. A still lower one isn't ruled out. The spin isn't settled, since with no unpaired electrons the charge of −1 lies only about 0.08 eV higher than with two.", "These further numbers aren't settled. By r²SCAN's own states, at +1, 0, −1, −2 and −3, (0/−1) lies 1.36 eV inside the valence band.", "These numbers aren't settled, and are only for information. With the Fermi level at the valence-band top, the formation energy came out at 8.14 eV or less at a charge of 0. A bound isn't a run's energy, but that of the next charge with a weakly bound carrier added.", "The size correction reaches 1.6 eV, so the energy at a charge of −3 is less sure. Each charge's spin was chosen at a k-point that splits degenerate levels, and in PBEsol unless another came close there, so a higher one may be the true one. Only the nearest neighbours are listed, so longer bonds may be left out. HSE06 often makes so wide a gap too narrow, by a few tenths of an eV or, in the widest, by over 2 eV, so levels may lie further from one edge or both than is given, and one just inside the true gap may be missed. The edges' error also passes into the formation energies of charged states, and of those with a shallow or localised carrier."], "on_the_method": {"known_error": "This sort of defect wasn't checked systematically, but donors' levels deeper than 0.1 eV were 0.4 eV from measured ones on average, and anion vacancies' 0.6 eV; formation energies were 0.5 eV off for Schottky and Frenkel pairs, nearly all in halides, and a like calculation of neutral oxygen vacancies was 0.8 eV off."}}, "run_times": {"this_property": ["Our DFT code, r²SCAN single point (16 atoms, 50 k-points): 10 s on 4 vCPUs (Intel Xeon).", "Our DFT code, HSE06 single point with band energies (16 atoms, 50 k-points, bands at 1 k-point): 49 s on 16 vCPUs (Intel Xeon).", "Our DFT code, r²SCAN single point with band energies (16 atoms, 108 k-points, bands at 4 k-points): 16 s on 4 vCPUs (Intel Xeon).", "Our DFT code, r²SCAN DFPT Γ-point phonons, permittivity and Born charges with their ground state (16 atoms, 81 k-points, further k-points of its own for the field's response): 46 s on 16 vCPUs (AMD EPYC).", "pydefect, finite-size charge corrections, 24 runs: 2 to 4 s each on 4 vCPUs (Intel Xeon), summing to 57 s.", "Its runs, timed or not, include those on the perfect crystal, and any on an element, but not those behind its hull of competing phases."]}}